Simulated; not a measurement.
{"formula": "LaPtAlSi2", "space_group": "I4mm", "property": "relaxed structure and formation energy", "method": {"name": "r²SCAN", "program": "dft", "known_error": "On alloys and other crystals with few anions or none in our tests, it missed measured formation enthalpies by 0.05 eV per atom and volumes by 1.5% on average. Its competing phases and elements may have used any of our builds. Put on one zero, their energies agreed within 0.13 meV per atom in nine of ten, but about one magnetic run in fifty ended in another state."}, "notes": ["A learned potential took the relaxation's first steps, and DFT finished it. No distortion of lower symmetry was looked for, except any that an order of spins or orbitals brings, so the crystal may be unstable against one.", "The values with spin–orbit coupling rest on a further run, with no atom moved. All the others leave it out.", "The hull is built from a list of measured and predicted phases of these elements, in the same method. Most of those were relaxed by a learned potential and then loosely by DFT, which in a few left the potential's cell as it was.", "In our tests the cohesive energies of 22 transition metals missed by 0.4 eV per atom on average, and a compound carries its elements' errors in proportion.", "The states at the Fermi level are averaged over about 0.1 eV.", "The formation energy is relative to double hcp La, fcc Pt, fcc Al and diamond Si.", "Our list of phases has no other structure of this formula, so none was compared."], "structure": {"cell": {"a": 4.378, "c": 9.947}, "sites": [["La", "2a", 0, 0, 0], ["Pt", "2a", 0, 0, 0.3508], ["Al", "2a", 0, 0, 0.5996], ["Si", "4b", 0, 0.5, 0.2429]], "relaxed_in": "r²SCAN", "before_relaxation": {"source": "a calculated one from the Open Quantum Materials Database", "space_group": "I4mm", "cell": {"a": 4.389, "c": 9.982}, "sites": [["La", "2a", 0, 0, 0], ["Pt", "2a", 0, 0, 0.3507], ["Al", "2a", 0, 0, 0.5989], ["Si", "4b", 0, 0.5, 0.2421]]}}, "values": {"formation_energy_eV_per_atom": -0.878, "energy_above_hull_meV_per_atom": 83, "cohesive_energy_eV_per_atom": 5.39, "band_gap_eV": 0.0, "states_at_fermi_level_per_eV_per_atom": 0.34, "unenhanced_sommerfeld_coefficient_mJ_per_K2_per_mol_of_atoms": 0.81, "density_g_per_cm3": 7.27, "volume_Å3_per_atom": 19.06, "magnetic_order": "none", "formation_energy_with_spin_orbit_eV_per_atom": -0.874, "band_gap_with_spin_orbit_eV": 0.0, "states_at_fermi_level_with_spin_orbit_per_eV_per_atom": 0.34, "dimensions_of_bonding": 3, "is_polar": true, "nearest_neighbours_Å": {"Pt–Si": 2.44, "Pt–Al": 2.48, "La–Al": 3.25}, "neighbours": {"La": "4 Al at 3.25 Å, 8 Si (4 at 3.26 and 4 at 3.37 Å) and 5 Pt (4 at 3.43 and 1 at 3.49 Å)", "Pt": "4 Si at 2.44 Å, 1 Al at 2.48 Å and 5 La (4 at 3.43 and 1 at 3.49 Å)", "Al": "1 Pt at 2.48 Å, 4 Si at 2.61 Å and 4 La at 3.25 Å", "Si": "2 Pt at 2.44 Å, 2 Al at 2.61 Å, 4 Si at 3.10 Å and 4 La (2 at 3.26 and 2 at 3.37 Å)"}, "lowest_mixture_of_other_formulas": [{"formula": "LaPt2Al4Si", "space_group": "P4/nmm", "share_of_atoms": 0.4, "formation_energy_eV_per_atom": -1.025, "structure_is_by_analogy": true}, {"formula": "La2PtSi3", "space_group": "P6/mmm", "share_of_atoms": 0.3, "formation_energy_eV_per_atom": -1.102, "structure_is_from": "our own calculations"}, {"formula": "LaPtSi3", "space_group": "I4mm", "share_of_atoms": 0.25, "formation_energy_eV_per_atom": -0.882, "structure_is_by_analogy": true}, {"formula": "Si", "share_of_atoms": 0.05}], "energy_above_that_mixture_meV_per_atom": 83}, "notes_on_the_results": {"notes": ["No lower state came from starting with parallel spins."]}, "run_times": {"relaxation_and_ground_state": ["The learned potential PET-MAD, first guess at the structure, which DFT may not use (5 atoms): 13 s on 4 vCPUs (AMD EPYC).", "r²SCAN single point, 5 runs (5 atoms): from 6 s (400 k-points, light settings) to 12 s (972 k-points) on 4 vCPUs (AMD EPYC), summing to 46 s.", "r²SCAN relaxation, 2 runs (5 atoms): 13 s (400 k-points, 5 steps) and 16 s (972 k-points, 4 steps) on 4 vCPUs (AMD EPYC).", "r²SCAN single point with band energies (5 atoms, 512 k-points, bands at 199 k-points): 19 s on 4 vCPUs (AMD EPYC).", "r²SCAN single point with density of states (5 atoms, 243 k-points, 1,944-point k-mesh for the density of states): 14 s on 4 vCPUs (AMD EPYC).", "r²SCAN+SOC single point with density of states (5 atoms, 243 k-points, 1,944-point k-mesh for the density of states): 13 s on 16 vCPUs (AMD EPYC).", "Together these used 12 vCPU-minutes."]}}